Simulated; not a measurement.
{"formula": "SrSn2O3", "space_group": "Pcca", "property": "vacancy", "of": {"defect": "Sr vacancy", "ends_as": "Sn on Sr's site beside a vacancy of Sn", "charge": 0}, "method": {"name": "r²SCAN+rVV10 supercell, relaxed in a fixed cell", "program": "dft", "known_error": "In 25 pure metals the vacancy's energy was 0.3 eV from the measured one on average and up to 1.1 eV off, and five vacancies other than O's in compounds with a gap were 0.2 to 1.1 eV too low; no alloy or metallic compound was checked, and of magnetic compounds only two oxides, whose O vacancies were 0.3 and 0.9 eV too high."}, "notes": ["It is in a supercell of 72 atoms that repeats every 11.2 Å.", "In the compound the chemical potential of Sr is at most its element's, and wherever it is lower, the vacancy costs less by as much.", "Only the neutral defect was calculated, though in a crystal with a gap a charged one may cost less.", "The values leave out spin–orbit coupling.", "The remaining notes are on the crystal's structure and ground state.", "The gap in r²SCAN+rVV10 is typically 20 to 30% too narrow, by our tests."], "structure": {"cell": {"a": 5.686, "b": 9.64, "c": 9.831}, "sites": [["Sr", "4d", 0.25, 0, 0.1241], ["Sn", "8f", 0.1326, 0.2878, 0.4097], ["O", "4c", 0, 0.164, 0.25], ["O", "8f", 0.0722, 0.1637, 0.9511]], "relaxed_in": "r²SCAN+rVV10", "starting_structure": "a calculated one from the Open Quantum Materials Database"}, "values": {"formation_energy_with_its_atom_put_in_its_element_eV": 4.75, "the_same_with_no_atom_moved_eV": 8.77, "element_as": "fcc Sr (space group Fm-3m, ferromagnetic in r²SCAN+rVV10, unlike the real metal; the moments lower that metal by about 8 meV per Sr atom)", "change_of_net_moment_muB": 0.0}, "ground_state": {"method": "r²SCAN+rVV10", "program": "dft", "energy_above_hull_meV_per_atom": 139, "magnetic_order": "none"}, "notes_on_the_results": {"notes": ["Relaxing moves the nearest atoms: 6 O by between 0.89 Å inwards and 0.02 Å outwards. One Sn atom moves into the empty site and leaves its own, so the defect is an antisite beside a vacancy of Sn. The distances that shorten by 0.4 Å or more, to under 3.6 Å, are 1 O–Sn from 5.86 to 2.11 Å, 1 O–Sn from 5.56 to 2.16 Å, 1 Sn–Sr from 6.11 to 3.54 Å, 1 O–Sn from 4.38 to 2.19 Å, 2 O–Sr from 3.72 to 2.83 Å, 1 O–Sn from 4.20 to 2.21 Å and 13 more, which may include new bonds.", "The crystal's gap in r²SCAN+rVV10 is 2.26 eV, and the vacancy leaves no level deep in it, and no free electrons or holes.", "A learned potential (PET-OMat) gave DFT its first guess, and found no other low minimum by pushing the atoms around this vacancy. Four further starting structures for DFT had a new bond between two of the vacancy's anions. Those gave no clearly lower form. The potential also relaxed nearby atoms of other elements into the empty site. Only its lowest result was a further starting structure for DFT, with one Sn moved in from 3.5 Å away. That led to the lowest form. No run began with a new bond between the anions around the site that the Sn left, which might lower the form with the moved Sn. A form with the site still empty could persist behind a barrier, which wasn't calculated. Such a search can miss a still lower form. Also relaxed: the same site from its first guess, 2.58 eV higher (its largest move is O's 0.50 Å); the same site from a starting structure with bonded anions, 4.22 eV higher (its largest move is O's 1.25 Å and its shortest new contact is O–O at 1.48 Å). Part of that comparison is only on the relaxation's coarser k-points."]}, "run_times": {"this_property": ["The learned potential PET-OMat, relaxations of a supercell with a vacancy (71 atoms, 1 defect position): 66 s on 16 vCPUs (AMD EPYC).", "r²SCAN+rVV10 relaxation in a fixed cell, 11 runs (71 atoms, 6 k-points): from 46 s (8 steps) to 5.8 min (spin-polarised, 12 steps) on 16 vCPUs (AMD EPYC), summing to 30 min.", "r²SCAN+rVV10 single point, 26 runs: from 10 s (24 atoms, 18 k-points) to 97 s (71 atoms, 6 k-points, spin-polarised) on 16 vCPUs (AMD EPYC), summing to 24 min.", "r²SCAN+rVV10 relaxation in a fixed cell, 2 runs (6 k-points): 41 s (71 atoms, 5 steps) and 95 s (72 atoms, 8 steps) on 16 vCPUs (Intel Xeon).", "r²SCAN+rVV10 single point, 7 runs: from 3.4 min to 9.2 min (both of those: 71 atoms, 6 k-points, spin-polarised) on 4 vCPUs (Intel Xeon), summing to 37 min.", "Together these used 18 vCPU-hours.", "Its runs, timed or not, include those on the perfect crystal, but not any shared ones behind its element's energy.", "Besides those, the learned potential PET-OMat, relaxations with an atom of another element moved into the empty site: 6 min on 16 vCPUs (AMD EPYC), for 64 vacancies at once."]}}